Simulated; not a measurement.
{"formula": "K2PdTe2", "space_group": "Immm", "property": "effective masses", "method": {"name": "r²SCAN+rVV10 without spin–orbit coupling or phonons, as the bare bands' conductivity masses, averaged over each edge's carriers at 300 K", "program": "The DFT code and BoltzTraP2 26.3.1", "known_error": "In our tests against HSE06 with spin–orbit coupling, r²SCAN's mean masses were 8% off for the electrons of 12 semiconductors and 13% off for the holes of nine, which were mostly too light."}, "notes": ["A carrier's mass is the harmonic mean over directions.", "The distance to the next band is the least at one k-point, among the states within 0.1 eV of the edge.", "Spin–orbit coupling on its heavy atoms can change the masses markedly.", "Coordinates of k are in the reciprocal axes of the conventional cell.", "The remaining notes are on the crystal's structure and ground state.", "Without spin–orbit coupling, a narrow gap in r²SCAN+rVV10 of a compound of Sb, Te, Hg or Tl can be too wide as well as too narrow.", "With spin–orbit coupling a gap in r²SCAN+rVV10 is usually too narrow, so it needn't be nearer the real one than the gap without."], "caution": "The crystal's structure or ground state is in some doubt; see the notes after the results.", "structure": {"cell": {"a": 3.995, "b": 7.862, "c": 10.16}, "sites": [["K", "4i", 0, 0, 0.2986], ["Pd", "2b", 0, 0.5, 0.5], ["Te", "4g", 0, 0.2231, 0]], "relaxed_in": "r²SCAN+rVV10", "starting_structure": "a calculated one from the Materials Project"}, "values": {"electron_mass_mₑ": 0.43, "electron_masses_by_direction_mₑ": {"along a": 0.27, "along b": 0.31, "along c": 16}, "electron_density_of_states_mass_mₑ": 2.0, "effective_density_of_conduction_states_at_300_K_per_cm3": 7.1e+19, "conduction_bottom_at": "near k = (0.26, 0.5, 0)", "distance_to_the_next_conduction_band_eV": 2.6, "hole_mass_mₑ": 0.57, "hole_masses_by_direction_mₑ": {"along b": 0.22, "along a": 1.5, "along c": 15}, "hole_density_of_states_mass_mₑ": 2.1, "effective_density_of_valence_states_at_300_K_per_cm3": 7.7e+19, "valence_top_at": "Γ", "distance_to_the_next_valence_band_eV": 0.14}, "ground_state": {"method": "r²SCAN+rVV10", "program": "dft", "energy_above_hull_meV_per_atom": 0, "magnetic_order": "none"}, "notes_on_the_results": {"notes": ["The remaining notes are on the crystal's structure and ground state.", "Learned potentials relaxed some other structures of this formula and put them higher, and DFT didn't calculate them, so one may still be lower."]}, "run_times": {"this_property": ["r²SCAN+rVV10 single point with band energies, 3 runs (5 atoms, 135 k-points): from 11 s (bands at 2 k-points) to 16 s (bands at 77 k-points) on 4 vCPUs (Intel Xeon), summing to 41 s.", "r²SCAN+rVV10 single point with band energies, 4 runs (5 atoms, 135 k-points): from 4 s to 9 s (both of those: bands at 320 k-points) on 16 vCPUs, summing to 24 s.", "BoltzTraP2, band interpolation and Boltzmann transport (5 atoms, 3 bands, 660 irreducible k-points): 30 s on 4 vCPUs (Intel Xeon).", "Together these used 11 vCPU-minutes."]}}